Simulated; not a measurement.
{"formula": "Mn3Ru", "space_group": "Immm", "property": "Mössbauer parameters", "of": {"nucleus": "99Ru"}, "method": {"name": "r²SCAN", "program": "dft", "known_error": "In our tests its isomer shifts missed 11 measured ones by 0.06 mm/s on average, of a range of 1.9."}, "notes": ["The parameters are for atoms at rest. Velocities are for the γ ray of 89.4 keV. The coupling is eQVzz, for the excited level's tabulated quadrupole moment Q of +231 mb (Stone, IAEA, INDC(NDS)-0833, 2021).", "The hyperfine field rests on the calculated magnetic order, leaves out its orbital and dipolar parts, which can be as large, and isn't given as a value. In our tests on two oxides, with parallel spins, it was 0.9 and 2.9 times the measured one.", "The isomer shift is against Ru metal, from the density at the nucleus by a straight line that is fitted to the measured shifts of 11 sites. Four of those are complex ions, which we calculated in salts of our own choice. We haven't compared this nucleus's calculated couplings with measured ones.", "The gradients are those of the magnetic state, whose order, uneven filling of the orbitals or slight distortion can give a site a gradient or an asymmetry that the structure's symmetry forbids.", "The remaining notes are on the crystal's structure and ground state.", "A non-collinear magnetic order, of which none was calculated, may be lower.", "r²SCAN can give a metal moments that are too large, or that the real one lacks, and can choose the wrong order.", "r²SCAN's large moments on Mn made several metals' volumes over 5% too large in our tests."], "structure": {"cell": {"a": 3.307, "b": 4.086, "c": 16.338}, "sites": [["Mn", "2a", 0, 0, 0], ["Mn", "2c", 0.5, 0.5, 0], ["Mn", "4i", 0, 0, 0.2461], ["Mn", "4j", 0.5, 0, 0.1251], ["Ru", "4j", 0.5, 0, 0.3752]], "relaxed_in": "r²SCAN", "starting_structure": "a calculated one from the Alexandria database"}, "values": {"sites": {"Ru": {"isomer_shift_mm_per_s": -0.16, "quadrupole_coupling_mm_per_s": 0.19, "Vzz_1e21_V_per_m2": 2.4, "asymmetry": 0.13, "Vzz_axis": "along a", "contact_hyperfine_field_T": null}}}, "ground_state": {"method": "r²SCAN", "program": "dft", "energy_above_hull_meV_per_atom": 6, "magnetic_order": "antiferromagnetic"}, "notes_on_the_results": {"notes": ["At Ru the calculation gives a contact hyperfine field of size 36.1 T.", "By Löwdin's projections, Ru's d orbitals hold 7.66 electrons, and dxy + dx²−y² − (dxz + dyz)/2 − dz² is +0.10, with z along the axis of Vzz. These counts move charge from anions to cations, so they compare only between sites with like neighbours, and to about 0.03 electron. A positive imbalance makes Vzz more positive, but uneven p orbitals, which aren't counted, often outweigh it.", "The remaining notes are on the crystal's structure and ground state.", "The crystal's relaxation began in space group I4/mmm with 8 atoms in the primitive cell, and didn't keep that symmetry.", "The crystal lies 6 meV per atom above another structure of this formula, one from our own calculations in space group P4/mmm."]}, "run_times": {"this_property": ["r²SCAN single point with electric field gradients, 2 runs (16 atoms, spin-polarised): 57 s (858 k-points) and 74 s (396 k-points) on 16 vCPUs.", "r²SCAN single point (16 atoms, 396 k-points, spin-polarised): 88 s on 16 vCPUs (Intel Xeon).", "Together these used 58 vCPU-minutes."]}}